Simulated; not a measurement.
{"title": "H• breaking the Si–S back bond of (*O)₂(*S)SiF, from the Si side, on α-cristobalite SiO₂(101) with 4.9 single silanols per nm²", "sort": "a radical's attack on a back bond", "process": "chemical etching, by neutral molecules or atoms in a vacuum, with no ions, light or solvent", "equation": "(*O)₂(*S)SiF + H(g) → (*O)₂SiHF + *S•", "notation": "A star marks an atom that is bound to the rest of the solid, a dot a dangling bond, and (g) one molecule or atom in the gas.", "surface": "α-cristobalite SiO₂(101) with 4.9 single silanols per nm². S took the place of one of the O atoms that bind the reacting atom to the solid. On the reacting Si atom, F took the place of OH.", "molecules": ["H, hydrogen atom"], "series": [{"series": "A radical breaks one of a surface atom's bonds (the etchant: H; the surface: α-cristobalite SiO₂(101) with 4.9 single silanols per nm²; the site: 1; the atom's end groups: F; the atom's bonds to the solid: 3; the atom that the radical attacks: the reacting one; the atom's replaced neighbours: 1 S; the kind of bond: one to the solid)", "what_changes": "the bond", "here": "to *S (a back bond)"}, {"series": "A radical breaks one of a surface atom's bonds (the etchant: H; the surface: α-cristobalite SiO₂(101) with 4.9 single silanols per nm²; the site: 1; the atom's end groups: F; the atom's bonds to the solid: 3; the atom that the radical attacks: the reacting one; the kind of bond: one to the solid)", "what_changes": "the atom's replaced neighbours, and where an atom has unlike bonds the one that breaks", "here": "1 S, bond to *S (a back bond)"}], "method": {"slab": "The slab was cut from the bulk crystal, with two sheets of tetrahedra. Its lowest layers are held at the bulk's places, and their cut bonds are capped with H. Its top was annealed with the learned potential PET-MAD-S 1.6, and r²SCAN+rVV10 then chose among several forms. For this record DFT relaxed all but the 40 held atoms of the slab's 111 (Si₃₂H₁₅SO₆₂F), in a periodic cell of 12.86 by 12.86 Å at 99° (1.63 nm²) that is 22.5 Å high. The cell's sides and the held atoms' places were set beforehand, with our DFT code, another plane-wave PAW code.", "dft": "Plane-wave PAW DFT in VASP 6.6.1, with a cutoff of 500 eV, the Γ point alone, Gaussian smearing of 0.01 eV and a dipole correction. Each gas is one molecule in a box, at the same cutoff. The PAW datasets are VASP's F_GW_new, H_GW, O_GW_new, S_h and Si, whose projectors are applied in real space on slabs. Structures were converged on r²SCAN+rVV10's own forces, to 0.03 eV/Å unless a doubt says otherwise, by our optimiser, in which a learned potential only chooses the next point. Each energy is then a single point from a fresh start, with its total moment held at a whole number. Where a closed shell on a slab had orbitals that polarise easily, or a narrow gap, a start with opposed moments was tried too, and a triplet if that won, if the gap was narrow or, in r²SCAN+rVV10, if one atom had filled and empty levels close together. A molecule with a small gap was tried at other total moments. Other methods began from r²SCAN+rVV10's moments, and on a slab kept an open shell's total. The lowest state is given, and that search can miss a lower one. The values in HSE06-D3(BJ), rev-vdW-DF2 and RPBE are such single points on r²SCAN+rVV10's structures, and not those methods' own minima or saddles. RPBE has no dispersion term, so can put a state that dispersion binds, as it does a large adsorbed molecule, far too high. Short launches in RPBE start each run, seed its spins, and print the charges of r²SCAN+rVV10's orbitals, which they then hold still. Their energies and forces, of which VASP can warn, aren't used. HSE06's exact exchange is on VASP's coarser grid (PRECFOCK = Fast), which by an estimate puts about 1% of such cases off by 0.02 to 0.05 eV, or over 10% of a small value.", "search": "Paths were searched with the potential PET-MAD (PET-MAD-S 1.6, learned from r²SCAN without spin), with D3(BJ) added. From 1 choice of reacting atoms it relaxed 128 poses with the bonds half made, tried to climb from 0 of them to saddles, and drove the bonds from 42 other starts, and found 0 paths. One of the lowest paths was then tried in DFT. Each saddle has a negative curvature in DFT, and was followed down on both sides. A lower path, or another reaction altogether, may exist. Any barrier between the gas and the path's start wasn't searched for in DFT. Beside those counts, a second search from 20 new starts, with another learned potential, offered DFT one further path. The path that is given came from it. Paths that begin after some other reaction were refused. The lowest product was also sought by a second search, from new starts. Products with no other broken bond were also sought from every side of the bond. In a further try DFT led the etchant to the bond along 5 open lines, which PET-MAD had helped to choose. On a line, one of the etchant's atoms was held near points 0.2 Å apart while the rest relaxed roughly, and was then let go. Saddles were sought freely from the humps of any line that ended as asked. Of 5 starts, 2 gave the step's new bonds with no other change, and none took the etchant to another atom or bond. That gave no sound path that is over 0.1 eV lower.", "clusters": "A value “on a cluster” is the slab's in HSE06-D3(BJ), plus the named method's less HSE06-D3(BJ)'s on H6FO2SSi2, which is cut from each structure around the reacting atoms, with H on its 5 cut bonds. A gas is its own cluster. Those runs are PySCF's, all-electron and scalar-relativistic (X2C), with density fitting and no counterpoise correction. The functionals are in x2c-TZVPPall with added diffuse functions, and the VV10 and rVV10 terms are evaluated on densities that were converged without them. CCSD(T) is on restricted Hartree–Fock orbitals in x2c-TZVPPall, with a frozen core, and without the empty natural orbitals that MP2 and HSE06 hardly fill. MP2 adds those orbitals and the step to x2c-QZVPPall with diffuse functions, without extrapolating. Whatever the cluster leaves out, such as most of a molecule's binding by dispersion, stays the hybrid's. As a test of the cut, the change from r²SCAN+rVV10 to HSE06-D3(BJ) in the barrier differs by 0.02 eV between cluster and slab, or 7% of that value. In six steps of deposition, ωB97M-V's values on a cluster lay a mean 0.07 eV (6%) from its values on the whole slab in our DFT code, mostly binding more, and 0.19 eV (25%) for one adsorption.", "zero_point_terms": "They are harmonic, from the vibrations of 7 atoms at and around the reacting bonds, with all the others held. DFT's are from central differences of 0.03 Å, which soften the turning of an X–H, so that a free H₂'s or HF's reads up to about 200i cm⁻¹. "}, "known_errors": ["For five abstractions of H from silanes and germane by H or Br atoms in the gas, whose measured activation energies are 0.03 to 0.22 eV, r²SCAN+rVV10 and HSE06-D3(BJ) gave no barrier, and CCSD(T) on r²SCAN+rVV10's paths was 67% too low, so all missed our mark. The highest step of one atom's removal didn't predict the measured activation energies of eight whole etches of Si and SiO₂, and missed our mark. Three of those, all by halogens or their atoms, had a stage for which no path to a stable product was found, and the other five were off by 0.8 eV on average (about 80%). These checks, and any counts of repeated searches, are from calculations in our DFT code, another code. The quickest 26 of 28 steps that were searched afresh in both codes had the same sort of outcome, though in one a search found only a part of the path. Their r²SCAN+rVV10 barriers and other energies differed by a mean 0.018 eV (under 2%), and by at most 0.05 eV but for two reaction energies (0.13 and 0.28 eV), whose searches probably found different products. The other 2 weren't compared.", "In a random 44 steps with a whole barrier, a harder search from another seed moved that by a mean 0.04 eV (3%), and lowered no highest saddle by over 0.05 eV, but in two it found only a barrier 0.3 or 0.5 eV (5 or 48%) higher. Of eight with a partial or stray path, it lowered one by 1.05 eV (75% of those barriers' mean). Of 11 with no barrier, it gave a saddle in one. ", "Energies are electronic ones, extrapolated to no smearing, with no zero-point, thermal or entropy terms and no spin–orbit coupling. They hold for this slab and coverage, and the slab's size wasn't varied for this case.", "A radical's barrier depends on the side from which it comes, and even a harder search can miss the best side. "], "doubts": ["Semilocal DFT spreads an unpaired electron too widely, which usually lowers a radical's barriers, and can remove them."], "reacting_bonds": {"mechanism_searched": "The radical binds to the reacting Si atom, and the bond parts. An attack on the bond's other atom is another step.", "site_and_mechanism": "directly", "bonds_to_form": ["Si81–H112"], "bonds_to_break": ["Si81–S85"]}, "outcome": "One saddle was found on the path.", "values": [{"quantity": "barrier", "definition": "The energy of the saddle less that of the path's start.", "eV": {"r²SCAN+rVV10": 0.36, "CCSD(T) on a cluster": 0.54, "HSE06-D3(BJ)": 0.45, "rev-vdW-DF2": 0.22, "RPBE": 0.4, "ωB97M-V on a cluster": 0.49}, "agreement": "The slab's 3 methods with dispersion span 0.23 eV, or 64% of r²SCAN+rVV10's value.", "zero_point_term_to_add_eV": {"r²SCAN+rVV10": 0.15}}, {"quantity": "saddle's energy from the gas", "definition": "The energy of the saddle less that of the reactants apart. It's negative where the saddle lies below the gas's level.", "eV": {"r²SCAN+rVV10": 0.28, "CCSD(T) on a cluster": 0.54, "HSE06-D3(BJ)": 0.42, "rev-vdW-DF2": 0.14, "RPBE": 0.48, "ωB97M-V on a cluster": 0.51}, "agreement": "The slab's 3 methods with dispersion agree on the sign, and span 0.28 eV, or 100% of r²SCAN+rVV10's value. RPBE, without dispersion, has the same sign as r²SCAN+rVV10.", "zero_point_term_to_add_eV": {"r²SCAN+rVV10": 0.17}}, {"quantity": "reverse barrier", "definition": "The energy of the saddle less that of the path's end.", "eV": {"r²SCAN+rVV10": 0.13, "CCSD(T) on a cluster": 0.22, "HSE06-D3(BJ)": 0.13, "rev-vdW-DF2": 0.1, "RPBE": 0.05, "ωB97M-V on a cluster": 0.17}, "agreement": "The slab's 3 methods with dispersion span 0.03 eV, or 23% of r²SCAN+rVV10's value.", "zero_point_term_to_add_eV": {"r²SCAN+rVV10": -0.02}}, {"quantity": "largest rise", "definition": "Each method's own largest rise from one state to a later one, between the reactants and the products, among the states that it calculated. In r²SCAN+rVV10 it's from the path's start to the saddle.", "eV": {"r²SCAN+rVV10": 0.36, "CCSD(T) on a cluster": 0.54, "HSE06-D3(BJ)": 0.45, "rev-vdW-DF2": 0.22, "RPBE": 0.48, "ωB97M-V on a cluster": 0.51}, "agreement": "The slab's 3 methods with dispersion span 0.23 eV, or 64% of r²SCAN+rVV10's value.", "zero_point_term_to_add_eV": {"r²SCAN+rVV10": 0.15}}, {"quantity": "adsorption energy", "definition": "The energy of the path's start less that of the reactants apart. It's negative where the gas binds, before it reacts. Only places near the reacting sites were searched.", "eV": {"r²SCAN+rVV10": -0.08, "CCSD(T) on a cluster": -0.01, "HSE06-D3(BJ)": -0.03, "rev-vdW-DF2": -0.08, "RPBE": 0.08, "ωB97M-V on a cluster": 0.01}, "agreement": "The slab's 3 methods with dispersion agree on the sign, and span 0.05 eV. RPBE, without dispersion, has the opposite sign to r²SCAN+rVV10.", "zero_point_term_to_add_eV": {"r²SCAN+rVV10": 0.02}}, {"quantity": "reaction energy", "definition": "The energy of the path's end less that of the reactants apart. It's negative where the step releases energy. The product is the minimum in which this path ends, and may not be the lowest.", "eV": {"r²SCAN+rVV10": 0.15, "CCSD(T) on a cluster": 0.31, "HSE06-D3(BJ)": 0.29, "rev-vdW-DF2": 0.05, "RPBE": 0.42, "ωB97M-V on a cluster": 0.33}, "agreement": "The slab's 3 methods with dispersion agree on the sign, and span 0.24 eV, or 160% of r²SCAN+rVV10's value. RPBE, without dispersion, has the same sign as r²SCAN+rVV10.", "zero_point_term_to_add_eV": {"r²SCAN+rVV10": 0.19}}], "rate_constants": {"about": "log₁₀ of rates in s⁻¹ over one saddle at one site, by harmonic transition-state theory. Each takes its method's energies, and r²SCAN+rVV10's quantum vibrations of the atoms that the zero-point terms cover, with those under 50 cm⁻¹ raised to that. The spread is that of the methods with dispersion. It isn't the whole error, since tunnelling, other paths, anharmonic motion and the other atoms' entropy are left out. None is given where a barrier is too low for the theory, or from a molecule that the method binds by under 3kT. They haven't been checked against measurements, and aren't rates of growth or etching.", "tables": [{"of": "From the gas over the saddle. It's for a free site and an ideal gas at 1 Torr, and holds while adsorbed molecules mostly desorb again. None is given where they would mostly fill the site.", "rates": [{"celsius": 25, "log10_per_second": {"r²SCAN+rVV10": -2.2, "CCSD(T) on a cluster": -6.5, "HSE06-D3(BJ)": -4.5, "rev-vdW-DF2": 0.1, "RPBE": -5.5, "ωB97M-V on a cluster": -6.0}, "spread_in_decades": 6.6}, {"celsius": 250, "log10_per_second": {"r²SCAN+rVV10": 0.8, "CCSD(T) on a cluster": -1.7, "HSE06-D3(BJ)": -0.6, "rev-vdW-DF2": 2.1, "RPBE": -1.1, "ωB97M-V on a cluster": -1.4}, "spread_in_decades": 3.8}, {"celsius": 600, "log10_per_second": {"r²SCAN+rVV10": 2.3, "CCSD(T) on a cluster": 0.8, "HSE06-D3(BJ)": 1.5, "rev-vdW-DF2": 3.1, "RPBE": 1.1, "ωB97M-V on a cluster": 1.0}, "spread_in_decades": 2.3}]}, {"of": "Backwards from the path's end over the saddle.", "rates": [{"celsius": 25, "log10_per_second": {"r²SCAN+rVV10": 10.7, "CCSD(T) on a cluster": 9.1, "HSE06-D3(BJ)": 10.7, "rev-vdW-DF2": 11.2, "RPBE": null, "ωB97M-V on a cluster": 9.9}, "spread_in_decades": 2.1}, {"celsius": 250, "log10_per_second": {"r²SCAN+rVV10": 11.5, "CCSD(T) on a cluster": 10.6, "HSE06-D3(BJ)": 11.5, "rev-vdW-DF2": 11.8, "RPBE": null, "ωB97M-V on a cluster": 11.1}, "spread_in_decades": 1.2}, {"celsius": 600, "log10_per_second": {"r²SCAN+rVV10": 12.0, "CCSD(T) on a cluster": 11.4, "HSE06-D3(BJ)": 12.0, "rev-vdW-DF2": 12.2, "RPBE": null, "ωB97M-V on a cluster": 11.7}, "spread_in_decades": 0.8}]}]}, "notes": ["Where two minima follow each other on the path, the saddle between them wasn't located. They can differ in conformation or in bonding.", "A separate search over sites and conformers found no product of this equation alone that lies more than 0.05 eV below this path's."], "states": {"about": "All of these are r²SCAN+rVV10's, unless a key names another method. An atom's number is its place in the cell, and a bonded neighbour is any atom within about 1.3 times the sum of the covalent radii, which at a saddle can be a mere contact. Energies count from the surface before the step, with any arriving gas far away. An imaginary wavenumber is from DFT's curvature along a direction that the optimiser's model gave, so its size is roughly a lower limit. Stiff vibrations are the harmonic ones above 1300 cm⁻¹, of the atoms around the reacting bonds alone. An atom's moment is that within its Voronoi cell. A slab's gap and edges are those of the whole thin slab at its k-points, surface states and underside included, so they aren't the material's own. The dipole is the whole cell's, and is positive where its positive end is on top. Bader's charges are from VASP's smooth valence density, in basins that critic2 found, and in tests lay up to 0.23 e from those of our DFT code (about 6% of Si's, and 10% of H's). ", "in_order": [{"state": "the surface before the step", "is": "a minimum", "lengths_Å": {"Si81–S85": 2.09}, "bonded_neighbours_Å": {"Si81": "F111 1.59, O78 1.61, O57 1.61, S85 2.09", "S85": "Si81 2.09, Si61 2.13"}, "bader_charges_e": {"Si81": 3.13, "S85": -1.35}, "gap_eV": {"r²SCAN+rVV10": 5.67, "HSE06-D3(BJ)": 6.44}, "band_edges_from_the_vacuum_eV": {"r²SCAN+rVV10": {"highest_filled": -7.26, "lowest_empty": -1.59}, "HSE06-D3(BJ)": {"highest_filled": -7.87, "lowest_empty": -1.43}}, "dipole_e_Å": -0.14, "angles_deg": {"Si81–S85–Si61": 108}}, {"state": "the arriving gas", "is": "an atom of H", "bonded_neighbours_Å": {"H112": "none"}, "bader_charges_e": {"H112": 0.0}, "moments_muB": {"molecule": 1.0, "H112": 1.0}}, {"state": "the path's start", "is": "a minimum", "energy_eV": -0.08, "lengths_Å": {"Si81–H112": 3.74, "Si81–S85": 2.09}, "bonded_neighbours_Å": {"Si81": "F111 1.59, O78 1.61, O57 1.61, S85 2.09", "S85": "Si81 2.09, Si61 2.13", "H112": "none"}, "bader_charges_e": {"Si81": 3.13, "S85": -1.34, "H112": -0.01}, "moments_muB": {"cell": 1.0, "H112": 0.94}, "gap_eV": {"r²SCAN+rVV10": 4.4, "HSE06-D3(BJ)": 5.81}, "dipole_e_Å": -0.16}, {"state": "intermediate 1", "is": "a minimum", "energy_eV": 0.12, "lengths_Å": {"Si81–H112": 1.74, "Si81–S85": 2.17}}, {"state": "the saddle", "is": "a saddle", "energy_eV": 0.28, "lengths_Å": {"Si81–H112": 1.54, "Si81–S85": 2.58}, "angles_deg": {"S85–Si81–H112": 51}, "stiff_vibrations_per_cm": [1829], "bonded_neighbours_Å": {"Si81": "H112 1.54, F111 1.61, O57 1.62, O78 1.62, S85 2.58", "S85": "Si61 2.12, Si81 2.58", "H112": "Si81 1.54"}, "bader_charges_e": {"Si81": 3.06, "S85": -0.83, "H112": -0.47}, "moments_muB": {"cell": 1.0, "S85": 0.6, "H112": 0.24}, "gap_eV": {"r²SCAN+rVV10": 1.82, "HSE06-D3(BJ)": 2.63}, "dipole_e_Å": -0.11}, {"state": "the path's end", "is": "a minimum", "energy_eV": 0.15, "lengths_Å": {"Si81–H112": 1.49, "Si81–S85": 3.1}, "stiff_vibrations_per_cm": [1991], "bonded_neighbours_Å": {"Si81": "H112 1.49, F111 1.59, O57 1.61, O78 1.61", "S85": "Si61 2.11", "H112": "Si81 1.49"}, "bader_charges_e": {"Si81": 3.08, "S85": -0.77, "H112": -0.54}, "moments_muB": {"cell": 1.0, "S85": 0.67, "H112": 0.15}, "gap_eV": {"r²SCAN+rVV10": 1.71, "HSE06-D3(BJ)": 2.62}, "dipole_e_Å": -0.08}]}, "structures": {"about": "Positions in Å of the reacting groups and the atoms that hold them, with the vacuum along +z. The minima and saddles are r²SCAN+rVV10's. The slab is periodic in its plane, so two bonded atoms may be printed a cell apart.", "the path's start": "O57 5.23 11.13 11.63; Si61 7.48 14.14 11.83; O78 3.62 13.06 12.40; Si81 4.89 12.16 12.82; S85 6.45 13.36 13.52; F111 4.42 11.33 14.09; H112 7.75 11.23 15.03", "the saddle": "O57 5.10 10.96 11.61; Si61 7.47 14.27 11.84; O78 3.61 12.92 12.43; Si81 4.77 11.88 12.90; S85 6.21 13.94 13.51; F111 4.02 11.08 14.08; H112 6.14 11.93 13.60", "the path's end": "O57 5.02 10.79 11.60; Si61 7.53 14.31 11.82; O78 3.59 12.84 12.43; Si81 4.63 11.69 12.88; S85 6.45 14.08 13.61; F111 3.91 10.83 14.02; H112 5.87 12.20 13.53"}, "run_times": ["relaxations with the learned potential PET-MAD and D3(BJ) (111 atoms): 44 s on 8 vCPUs (Intel Xeon).", "search for the step's paths with the learned potential PET-MAD and D3(BJ) (112 atoms): 4,774 s on 16 vCPUs (AMD EPYC).", "starts for a second search with the learned potential PET-MAD and D3(BJ) (112 atoms): 238 s on 8 vCPUs (AMD EPYC).", "searches for saddles and their ends with a learned potential, and not DFT (112 atoms): 16 s on one shared H100.", "single points on a second search's paths with the learned potential PET-MAD and D3(BJ) (112 atoms): 43 s on 4 vCPUs (AMD EPYC).", "search for the lowest product with the learned potential PET-MAD and D3(BJ) (112 atoms): 410 s on 16 vCPUs (AMD EPYC).", "first guesses at the step's saddles with the learned potential PET-MAD and D3(BJ) (112 atoms): 333 s on 16 vCPUs (AMD EPYC).", "relaxations with a learned potential, and not DFT (112 atoms): 54 s on one shared H100.", "checks of the proposed structures with the learned potential PET-MAD and D3(BJ) (112 atoms): 33 s on 8 vCPUs (AMD EPYC).", "search for open lines to the bond with the learned potential PET-MAD and D3(BJ) (112 atoms): 490 s on 16 vCPUs (AMD EPYC).", "search for an intact product with the learned potential PET-MAD and D3(BJ) (112 atoms): 682 s on 16 vCPUs (AMD EPYC).", "single points of a molecule or a capped cluster in HSE06-D3(BJ), ωB97M-V, r²SCAN+rVV10, in a triple-zeta basis, in PySCF, 5 runs (1 to 12 atoms): 7 to 135 s each on 8 vCPUs (AMD EPYC, Intel Xeon).", "CCSD(T) of a molecule or a capped cluster in a triple-zeta basis, with MP2 in a quadruple-zeta one, in PySCF, 2 runs (1 to 11 atoms): 4 to 102 s each on 8 vCPUs (AMD EPYC).", "CCSD(T) of a molecule or a capped cluster in a triple-zeta basis, with MP2 in a quadruple-zeta one, in PySCF, 3 runs (12 atoms): 435 to 758 s each on 16 vCPUs (AMD EPYC, Intel Xeon)."]}